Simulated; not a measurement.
{"title": "On bare α-MoO₃(010), SOF₂ hands one F to one Mo atom, while the rest of it bonds to an O atom", "sort": "barrier of a ligand's transfer to an oxide", "process": "A model of a step in thermal atomic layer etching. Materials and reagents are varied systematically, so this pair needn't be a known or workable etch.", "equation": "O* + SOF₂ → O–SOF* + F*", "notation": "A star marks what is bound to the surface. Each gas is the one written molecule, though some would condense or form dimers, as those of Al and Ga do strongly.", "surface": "bare α-MoO₃(010). The reacting atom is one of the top Mo atoms, chosen for its low coordination. It starts with 6 O as neighbours. Only paths that hand the ligand to that atom were searched.", "series": [{"series": "On oxides, SOF₂ hands one F to a metal atom, while the rest of it bonds to an O atom", "what_changes": "the surface", "here": "bare α-MoO₃(010)"}, {"series": "On bare α-MoO₃(010), a reagent hands one F to one Mo atom, while the rest of it bonds to an O atom", "what_changes": "the reagent", "here": "SOF₂"}], "method": {"slab": "The slab was cut from the bulk crystal, with one double layer of octahedra, of which the lower Mo and two in three of their O are held. For this record DFT relaxed all but the 27 held atoms of the slab's 72 (Mo₁₈O₅₄), in a periodic cell of 11.04 by 11.71 Å at 90° (1.29 nm²) that is 22.5 Å high.", "dft": "Plane-wave PAW DFT, with a cutoff of 570 eV (around which the plane waves fade out), the Γ point alone, Gaussian smearing of 0.02 eV and a dipole correction. Each gas is one molecule in a box, at the same cutoff. Structures were converged on r²SCAN+rVV10's own forces, to 0.03 eV/Å unless a doubt says otherwise, by our optimiser, in which a learned potential only chooses the next point. Each energy is then a single point with a search for lower electronic states, magnetic ones included. The values in HSE06-D3(BJ), rev-vdW-DF2, RPBE and ωB97M-V are such single points on r²SCAN+rVV10's structures, and not those methods' own minima or saddles. RPBE has no dispersion term, so can put a state that dispersion binds, as it does a large adsorbed molecule, far too high.", "search": "Paths were searched with the potential PET-MAD (PET-MAD-S 1.6, learned from r²SCAN without spin), with D3(BJ) added. From 16 choices of reacting atoms it relaxed 286 poses with the bonds half made, tried to climb from 42 of them to saddles, and drove the bonds from 20 other starts, and found 19 paths, repeats included. The choices were of these sorts: S goes to a terminal O of the same Mo atom; S goes to a bridging O of the same Mo atom; S goes to a terminal O that isn't bonded to that Mo atom; S goes to a bridging O that isn't bonded to that Mo atom. 4 of the lowest paths were then tried in DFT. The record gives one that runs downhill from the gas if there is one, and otherwise the lowest, preferring those without side reactions. Each saddle has a negative curvature in DFT, and was followed down on both sides. A lower path, or another reaction altogether, may exist. Any barrier between the gas and the path's start wasn't searched for in DFT.", "zero_point_terms": "They are harmonic, from the vibrations of 11 atoms at and around the reacting bonds, with all the others held.", "warnings": "The optimiser's points go through the program's interface for dynamics, which can warn of a trajectory's energy whenever the search jumps to an unrelated structure. A real change of electronic state at a given structure shows against its single point, and is then listed as a doubt."}, "known_errors": ["This sort of step hasn't been checked against measurements on surfaces.", "A search with twice the effort and another seed led DFT to a highest saddle or a product over 0.1 eV lower in 8 of 28 repeated cases (by up to 1.19 eV), and to another sort of outcome in 3. On bare oxides alone, it found a lower one in 4 of 7. A finer k-mesh changed 14 cases' energies by 0.003 eV on average (0.4% of their mean size), and by at most 0.01.", "Molecules and crystals passed our check of the changes between like cases, against measured or tabulated enthalpies, which include the vibrations that these energies lack. r²SCAN+rVV10's mean errors, with their shares of the enthalpies' mean size, were 0.17 eV (5%) for 19 sublimations of halides, 0.10 eV (9%) for 13 gaseous dimers and adducts, 0.31 eV (33%) for 9 gas reactions that each exchange two to four F for Cl (half of it from InF₃ alone) and 0.33 eV (35%) for 4 reactions that form gaseous acetylacetonates. In the first two groups its values mostly lie above the enthalpies. On r²SCAN+rVV10's structures the four shares were 4, 8, 50 and 52% in HSE06-D3(BJ); 11, 10, 39 and 46% in rev-vdW-DF2; 43, 42, 41 and 53% in RPBE; 4, 5, 35 and 24% in ωB97M-V.", "Energies are electronic ones, extrapolated to no smearing, with no zero-point, thermal or entropy terms and no spin–orbit coupling. They hold for this slab and coverage, and the slab's size wasn't varied for this case.", "Products in which the halogen has also taken the site of one of the surface's O weren't sought, so the series leave out the few that turned up. "], "doubts": ["The face's indices are those of the setting Pbnm. The slab is one sheet, which is too thin for a step that removes Mo."], "reacting_bonds": {"site_and_mechanism": "S goes to a terminal O of the same Mo atom", "bonds_to_form": ["F75–Mo55", "S73–O64"], "bonds_to_break": ["S73–F75"], "bonds_free_to_break_or_stay": ["O64–Mo55"]}, "outcome": "One saddle was found on the path.", "values": [{"quantity": "barrier", "definition": "The energy of the saddle less that of the path's start.", "eV": {"r²SCAN+rVV10": 1.61, "HSE06-D3(BJ)": 1.98, "rev-vdW-DF2": 1.49, "RPBE": 1.86, "ωB97M-V": 2.03}, "agreement": "The slab's 4 methods with dispersion span 0.54 eV, or 34% of r²SCAN+rVV10's value.", "zero_point_term_to_add_eV": {"r²SCAN+rVV10": -0.02}}, {"quantity": "saddle's energy from the gas", "definition": "The energy of the saddle less that of the reactants apart. It's negative where the saddle lies below the gas's level.", "eV": {"r²SCAN+rVV10": 1.33, "HSE06-D3(BJ)": 1.79, "rev-vdW-DF2": 1.33, "RPBE": 2.16, "ωB97M-V": 1.78}, "agreement": "The slab's 4 methods with dispersion agree on the sign, and span 0.46 eV, or 35% of r²SCAN+rVV10's value. RPBE, without dispersion, has the same sign as r²SCAN+rVV10.", "zero_point_term_to_add_eV": {"r²SCAN+rVV10": 0.0}}, {"quantity": "reverse barrier", "definition": "The energy of the saddle less that of the path's end.", "eV": {"r²SCAN+rVV10": 1.06, "HSE06-D3(BJ)": 1.19, "rev-vdW-DF2": 0.87, "RPBE": 0.84, "ωB97M-V": 1.19}, "agreement": "The slab's 4 methods with dispersion span 0.32 eV, or 30% of r²SCAN+rVV10's value.", "zero_point_term_to_add_eV": {"r²SCAN+rVV10": -0.03}}, {"quantity": "largest rise", "definition": "Each method's own largest rise from one state to a later one, between the reactants and the products, among the states that it calculated. In r²SCAN+rVV10 it's from the path's start to the saddle.", "eV": {"r²SCAN+rVV10": 1.61, "HSE06-D3(BJ)": 1.98, "rev-vdW-DF2": 1.49, "RPBE": 2.16, "ωB97M-V": 2.03}, "agreement": "The slab's 4 methods with dispersion span 0.54 eV, or 34% of r²SCAN+rVV10's value.", "zero_point_term_to_add_eV": {"r²SCAN+rVV10": -0.02}}, {"quantity": "adsorption energy", "definition": "The energy of the path's start less that of the reactants apart. It's negative where the gas binds, before it reacts. Only places near the reacting sites were searched.", "eV": {"r²SCAN+rVV10": -0.28, "HSE06-D3(BJ)": -0.2, "rev-vdW-DF2": -0.16, "RPBE": 0.3, "ωB97M-V": -0.25}, "agreement": "The slab's 4 methods with dispersion agree on the sign, and span 0.12 eV, or 43% of r²SCAN+rVV10's value. RPBE, without dispersion, has the opposite sign to r²SCAN+rVV10.", "zero_point_term_to_add_eV": {"r²SCAN+rVV10": 0.02}}, {"quantity": "reaction energy", "definition": "The energy of the path's end less that of the reactants apart. It's negative where the step releases energy. The product is the minimum in which this path ends, and may not be the lowest.", "eV": {"r²SCAN+rVV10": 0.27, "HSE06-D3(BJ)": 0.6, "rev-vdW-DF2": 0.46, "RPBE": 1.32, "ωB97M-V": 0.59}, "agreement": "The slab's 4 methods with dispersion agree on the sign, and span 0.33 eV, or 122% of r²SCAN+rVV10's value. RPBE, without dispersion, has the same sign as r²SCAN+rVV10.", "zero_point_term_to_add_eV": {"r²SCAN+rVV10": 0.04}}], "rate_constants": {"about": "log₁₀ of rates in s⁻¹ over one saddle at one site, by harmonic transition-state theory. Each takes its method's energies, and r²SCAN+rVV10's quantum vibrations of the atoms that the zero-point terms cover, with those under 50 cm⁻¹ raised to that. The spread is that of the methods with dispersion. It isn't the whole error, since tunnelling, other paths, anharmonic motion and the other atoms' entropy are left out. None is given where a barrier is too low for the theory, or from a molecule that the method binds by under 3kT. They haven't been checked against measurements, and aren't rates of growth or etching.", "tables": [{"of": "From the gas over the saddle. It's for a free site and an ideal gas at 1 Torr, and holds while adsorbed molecules mostly desorb again. None is given where they would mostly fill the site.", "rates": [{"celsius": 150, "log10_per_second": {"r²SCAN+rVV10": -15.5, "HSE06-D3(BJ)": -20.9, "rev-vdW-DF2": -15.5, "RPBE": -25.3, "ωB97M-V": -20.8}, "spread_in_decades": 5.4}, {"celsius": 250, "log10_per_second": {"r²SCAN+rVV10": -12.3, "HSE06-D3(BJ)": -16.7, "rev-vdW-DF2": -12.3, "RPBE": -20.3, "ωB97M-V": -16.6}, "spread_in_decades": 4.4}, {"celsius": 350, "log10_per_second": {"r²SCAN+rVV10": -10.1, "HSE06-D3(BJ)": -13.8, "rev-vdW-DF2": -10.1, "RPBE": -16.8, "ωB97M-V": -13.7}, "spread_in_decades": 3.7}]}, {"of": "From the path's start over the saddle. The molecule can desorb instead, so this doesn't rank gases by how readily they react.", "rates": [{"celsius": 150, "log10_per_second": {"r²SCAN+rVV10": -7.1, "HSE06-D3(BJ)": -11.5, "rev-vdW-DF2": -5.7, "RPBE": null, "ωB97M-V": -12.1}, "spread_in_decades": 6.4}, {"celsius": 250, "log10_per_second": {"r²SCAN+rVV10": -3.5, "HSE06-D3(BJ)": -7.0, "rev-vdW-DF2": -2.3, "RPBE": null, "ωB97M-V": -7.5}, "spread_in_decades": 5.2}, {"celsius": 350, "log10_per_second": {"r²SCAN+rVV10": -1.0, "HSE06-D3(BJ)": -4.0, "rev-vdW-DF2": null, "RPBE": null, "ωB97M-V": -4.4}}]}, {"of": "Backwards from the path's end over the saddle.", "rates": [{"celsius": 150, "log10_per_second": {"r²SCAN+rVV10": 0.7, "HSE06-D3(BJ)": -0.8, "rev-vdW-DF2": 2.9, "RPBE": 3.3, "ωB97M-V": -0.8}, "spread_in_decades": 3.7}, {"celsius": 250, "log10_per_second": {"r²SCAN+rVV10": 3.1, "HSE06-D3(BJ)": 1.9, "rev-vdW-DF2": 4.9, "RPBE": 5.2, "ωB97M-V": 1.9}, "spread_in_decades": 3.0}, {"celsius": 350, "log10_per_second": {"r²SCAN+rVV10": 4.7, "HSE06-D3(BJ)": 3.7, "rev-vdW-DF2": 6.2, "RPBE": 6.5, "ωB97M-V": 3.7}, "spread_in_decades": 2.5}]}]}, "notes": ["A separate search over sites and conformers found no product of this equation alone that lies more than 0.05 eV below this path's.", "HSE06-D3(BJ)'s values are less sure, since the program warned of the surface before the step, the path's start, the saddle and the path's end (dispersion reference change).", "D3's coefficients for Mo switch near these structures, by a step of about 0.15 eV for each such atom, so HSE06-D3(BJ)'s values, and any that build on them, are less sure."], "states": {"about": "All of these are r²SCAN+rVV10's, unless a key names another method. An atom's number is its place in the cell, and a bonded neighbour is any atom within about 1.3 times the sum of the covalent radii, which at a saddle can be a mere contact. Energies count from the surface before the step, with any arriving gas far away. An imaginary wavenumber is from DFT's curvature along a direction that the optimiser's model gave, so its size is a lower limit. Stiff vibrations are the harmonic ones above 1300 cm⁻¹, of the atoms around the reacting bonds alone. A slab's gap and edges are those of the whole thin slab at its k-points, surface states and underside included, so they aren't the material's own. Where a molecule has no bound empty level, its LUMO is a state of its box. The dipole is the whole cell's, and is positive where its positive end is on top.", "in_order": [{"state": "the surface before the step", "is": "a minimum", "lengths_Å": {"O64–Mo55": 1.67}, "bonded_neighbours_Å": {"Mo55": "O64 1.67, O46 1.75, O37 1.93, O43 1.94, O48 2.18, O28 2.40", "O64": "Mo55 1.67"}, "bader_charges_e": {"Mo55": 2.8, "O64": -0.71}, "gap_eV": {"r²SCAN+rVV10": 2.68, "HSE06-D3(BJ)": 3.66}, "band_edges_from_the_vacuum_eV": {"r²SCAN+rVV10": {"highest_filled": -9.24, "lowest_empty": -6.57}, "HSE06-D3(BJ)": {"highest_filled": -9.99, "lowest_empty": -6.33}}, "dipole_e_Å": 0.03}, {"state": "the arriving gas", "is": "a molecule of SOF₂", "lengths_Å": {"S73–F75": 1.6}, "stiff_vibrations_per_cm": [1335], "bonded_neighbours_Å": {"S73": "O74 1.42, F75 1.60, F76 1.60", "F75": "S73 1.60"}, "bader_charges_e": {"S73": 2.66, "F75": -0.69}, "homo_lumo_gap_eV": {"r²SCAN+rVV10": 6.36, "HSE06-D3(BJ)": 7.59}}, {"state": "the path's start", "is": "a minimum", "energy_eV": -0.28, "lengths_Å": {"F75–Mo55": 3.44, "S73–O64": 3.05, "S73–F75": 1.63, "O64–Mo55": 1.67}, "stiff_vibrations_per_cm": [1339], "bonded_neighbours_Å": {"Mo55": "O64 1.67, O46 1.75, O43 1.93, O37 1.93, O48 2.18, O28 2.39", "O64": "Mo55 1.67", "S73": "O74 1.42, F76 1.60, F75 1.63", "F75": "S73 1.63"}, "bader_charges_e": {"Mo55": 2.81, "O64": -0.73, "S73": 2.65, "F75": -0.69, "sum over the atoms from the gas": 0.0}, "gap_eV": {"r²SCAN+rVV10": 2.19, "HSE06-D3(BJ)": 3.24}, "dipole_e_Å": 0.03}, {"state": "the saddle", "is": "a saddle", "energy_eV": 1.33, "lengths_Å": {"F75–Mo55": 2.02, "S73–O64": 2.01, "S73–F75": 2.37, "O64–Mo55": 1.78}, "angles_deg": {"S73–F75–Mo55": 98, "O64–Mo55–F75": 74, "F75–S73–O64": 63, "Mo55–O64–S73": 122}, "imaginary_wavenumber_per_cm": 205, "stiff_vibrations_per_cm": [1326], "bonded_neighbours_Å": {"Mo55": "O46 1.72, O64 1.78, O43 1.93, O37 2.07, O48 2.17, O28 2.40, F75 2.02", "O64": "Mo55 1.78, S73 2.01", "S73": "O74 1.42, O64 2.01, F76 1.59", "F75": "Mo55 2.02"}, "bader_charges_e": {"Mo55": 2.86, "O64": -0.83, "S73": 2.41, "F75": -0.65, "sum over the atoms from the gas": -0.07}, "gap_eV": {"r²SCAN+rVV10": 2.61, "HSE06-D3(BJ)": 3.59}, "dipole_e_Å": 0.37}, {"state": "the path's end", "is": "a minimum", "energy_eV": 0.27, "lengths_Å": {"F75–Mo55": 1.9, "S73–O64": 1.65, "S73–F75": 2.69, "O64–Mo55": 1.91}, "stiff_vibrations_per_cm": [1304], "bonded_neighbours_Å": {"Mo55": "O46 1.71, O43 1.91, O64 1.91, O37 2.07, O48 2.15, O28 2.39, F75 1.90", "O64": "S73 1.65, Mo55 1.91", "S73": "O74 1.43, O64 1.65, F76 1.62", "F75": "Mo55 1.90"}, "bader_charges_e": {"Mo55": 2.9, "O64": -1.09, "S73": 2.58, "F75": -0.61, "sum over the atoms from the gas": 0.02}, "gap_eV": {"r²SCAN+rVV10": 1.89, "HSE06-D3(BJ)": 2.81}, "dipole_e_Å": 0.03}]}, "structures": {"about": "Positions in Å of the reacting groups and the atoms that hold them, with the vacuum along +z. The minima and saddles are r²SCAN+rVV10's. The slab is periodic in its plane, so two bonded atoms may be printed a cell apart.", "the path's start": "O28 0.91 -0.01 8.19; O37 2.76 -0.02 10.03; O43 -0.92 -0.01 10.06; O46 0.93 2.01 10.34; O48 0.91 -1.89 10.30; Mo55 0.92 0.28 10.56; O64 0.97 0.09 12.22; S73 -0.26 1.99 14.27; O74 -0.96 0.95 14.94; F75 -0.94 2.11 12.80; F76 -0.90 3.37 14.75", "the saddle": "O28 0.91 0.00 8.23; O37 2.76 0.00 9.95; O43 -0.96 -0.08 9.98; O46 1.04 1.97 10.16; O48 0.91 -1.84 10.32; Mo55 0.82 0.32 10.60; O64 1.57 0.01 12.19; S73 0.99 0.97 13.85; O74 0.92 -0.21 14.64; F75 -0.46 1.08 11.97; F76 -0.30 1.79 14.31", "the path's end": "O28 0.91 0.00 8.25; O37 2.75 0.00 9.97; O43 -0.95 -0.06 9.95; O46 1.06 1.93 10.19; O48 0.89 -1.83 10.31; Mo55 0.81 0.29 10.62; O64 1.76 -0.19 12.21; S73 1.29 -0.29 13.78; O74 2.32 -1.06 14.40; F75 -0.34 0.92 12.01; F76 0.07 -1.33 13.50"}, "run_times": ["search for a molecule's low forms with the learned potential OrbMol-v2 (4 atoms): 14 s on 8 vCPUs (AMD EPYC).", "search for the step's paths with the learned potential PET-MAD and D3(BJ) (76 atoms): 3,076 s on 16 vCPUs (Intel Xeon).", "r²SCAN+rVV10 relaxation, with the learned potential PET-MAD choosing the steps, 11 runs (72 to 76 atoms): 46 to 795 s each on 16 vCPUs (AMD EPYC, Intel Xeon).", "r²SCAN+rVV10 single point, with a search for lower electronic states, 13 runs (72 to 76 atoms): 62 to 244 s each on 16 vCPUs (AMD EPYC, AMD EPYC 9755, Intel Xeon).", "r²SCAN+rVV10 relaxation of a molecule in the DFT code, with the learned potential PET-MAD choosing the steps (4 atoms): 87 s on 8 vCPUs (Intel Xeon).", "r²SCAN+rVV10 single point of a molecule in the DFT code, with a search for lower electronic states (4 atoms): 25 s on 8 vCPUs (AMD EPYC 9755).", "r²SCAN+rVV10 search for saddles and their ends in the DFT code, with the learned potential PET-MAD choosing the steps (76 atoms): 4,692 s on 16 vCPUs (Intel Xeon).", "search for the lowest product with the learned potential PET-MAD and D3(BJ) (76 atoms): 398 s on 16 vCPUs (AMD EPYC).", "rev-vdW-DF2 single point of a molecule in the DFT code, with a search for lower electronic states (4 atoms): 29 s on 8 vCPUs (Intel Xeon).", "RPBE single point of a molecule in the DFT code, with a search for lower electronic states (4 atoms): 12 s on 8 vCPUs (Intel Xeon).", "HSE06-D3(BJ) single point of a molecule in the DFT code, with a search for lower electronic states (4 atoms): 32 s on 8 vCPUs (Intel Xeon).", "ωB97M-V single point of a molecule in the DFT code, with a search for lower electronic states (4 atoms): 76 s on 8 vCPUs (Intel Xeon).", "rev-vdW-DF2 single point, with a search for lower electronic states (72 atoms): 43 s on 16 vCPUs (AMD EPYC).", "RPBE single point, with a search for lower electronic states (72 atoms): 26 s on 16 vCPUs (AMD EPYC).", "HSE06-D3(BJ) single point, with a search for lower electronic states (72 atoms): 15 s on one H200.", "ωB97M-V single point, with a search for lower electronic states (72 atoms): 29 s on one H100.", "rev-vdW-DF2 single points on 3 structures in the DFT code, with a search for lower electronic states (76 atoms): 121 s on 16 vCPUs (Intel Xeon 6975P-C).", "RPBE single points on 3 structures in the DFT code, with a search for lower electronic states (76 atoms): 115 s on 16 vCPUs (AMD EPYC 9755).", "HSE06-D3(BJ) single points on 3 structures in the DFT code, with a search for lower electronic states (76 atoms): 47 s on one H100.", "ωB97M-V single points on 3 structures in the DFT code, with a search for lower electronic states (76 atoms): 74 s on one H100.", "r²SCAN+rVV10 force constants by finite differences in the DFT code, 4 runs (72 to 76 atoms): 285 to 763 s each on 16 vCPUs (AMD EPYC, AMD EPYC 9755, Intel Xeon 6975P-C).", "r²SCAN+rVV10 force constants by finite differences in the DFT code (4 atoms): 103 s on 8 vCPUs (Intel Xeon)."]}